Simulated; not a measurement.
{"material": "In₀.₁₈₇₅Ga₀.₈₁₂₅As₀.₆₂₅P₀.₁₂₅Sb₀.₂₅/MgSe on InP(110)", "family": "junctions between semiconductors of different families", "design": {"substrate": "InP", "face": "110", "first": "In0.1875Ga0.8125As0.625P0.125Sb0.25", "second": "MgSe"}, "junction": "In₀.₁₈₇₅Ga₀.₈₁₂₅As₀.₆₂₅P₀.₁₂₅Sb₀.₂₅/MgSe on InP(110)", "substrate": "InP", "face": "110", "method": "VASP. Each layer is strained to the substrate's lattice and relaxed in r²SCAN+rVV10. Its band edges are HSE06's, plus the shift that spin–orbit coupling gives the valence edge in r²SCAN. A superlattice of the two, relaxed in r²SCAN, lines them up. An alloy's conduction edge is the centre of its lowest unfolded valley. Its valence edge comes from the centre of its cell's three top levels, split again by the standard three-band formula, with its parents' calculated splitting under this strain and the cell's own strength of spin–orbit coupling.", "check_against_measurements": {"summary": "Against 14 measured junctions between families, the barrier for holes missed by 0.38 eV on average and by up to 0.75. Ten have germanium or its tin alloy as one side, six of them from one laboratory, and all ten steps came out too large in size. Only two join a III–V to a II–VI, and both came out about 0.2 eV too small. The other two, with silicon and copper chloride, came out 0.6 eV too small, and silicon-rich layers were left out of these rules after that was seen. Ten were measured on (001), where the offset depends on the interface's make-up, and all were calculated on (110). Barriers for electrons missed by 0.34 on average, their changes were no better than predicting none, and the gaps weren't scored.", "properties": {"barrier for holes": {"bar": "missed, with values 0.38 eV off on average against a bar of 0.34, though its error in a change is 0.17 where predicting no change has 0.49", "least_change_taken_as_resolved": "0.65 eV"}}, "failed": {"barrier for electrons": "an error in a change of 0.34 eV, against a bar of 0.17 and 0.33 for predicting no change"}}, "limits": "The atoms are at rest and the interfaces abrupt. Each layer is taken as coherent and uniform, whether or not it could be grown so. This method's gaps are mostly too small, by up to about 0.3 eV in cubic III–V compounds, 0.5 in cubic II–VI ones and 0.9 in ZnO, so it can close a narrow gap that is really open. Real interfaces between families mix and dope each other, which is left out. Against the centre of the top levels in cells of 256 atoms, in r²SCAN without spin–orbit coupling, an alloy's valence edge was mostly within 0.04 eV, but up to 0.12 too low in alloys of very unlike anions, whose highest, partly localised level lay up to 0.18 above it. The small cell also mixes the valleys, so the conduction edge can lie 0.3 eV above the cell's lowest level, and is then uncertain by about 0.1.", "definition": "A barrier is the step in energy that a carrier meets in passing from the first layer into the second, as the mean of the superlattice's two interfaces. For electrons it is the second layer's conduction edge less the first's, and for holes the first layer's valence edge less the second's.", "barriers_eV": {"HSE06": {"electrons": 0.786, "holes": 2.184}, "HSE06 with spin–orbit coupling": {"electrons": 0.786, "holes": 2.182}}, "alignment_as_calculated": "of type I, with both carriers in the first layer", "first_layer": {"material": "In0.1875Ga0.8125As0.625P0.125Sb0.25", "cell": "one special quasirandom structure of 32 atoms", "unstrained_a_by_Vegards_law_A": 5.82, "mean_strain_in_plane_percent": 1.12, "strain_along_growth_axis_percent": -0.6, "mean_tensile_stress_in_plane_GPa": 1.5, "mean_bond_lengths_A": {"Ga–As": 2.485, "Ga–P": 2.427, "Ga–Sb": 2.621, "In–As": 2.626, "In–P": 2.566, "In–Sb": 2.746}, "band_gap_eV": {"HSE06": 0.674, "HSE06 with spin–orbit coupling": 0.566}, "HSE06_valleys_above_conduction_edge_eV": {"Γ": [0.0], "L": [0.49, 0.52, 0.66, 0.69], "Δ": [1.02, 1.04, 0.99], "X": [1.09, 1.1, 1.01]}, "splitting_of_top_two_valence_bands_from_its_parents_under_this_strain_eV": 0.087, "small_cells_own_highest_level_above_the_valence_edge_eV": 0.13, "structure_before_relaxing": {"cell_A": [[8.323, 0.0, 0.0], [0.0, 11.77, 0.0], [0.0, 0.0, 8.176]], "symbols": ["Ga", "As", "In", "As", "Ga", "P", "Ga", "As", "Ga", "As", "In", "As", "Ga", "As", "Ga", "P", "Ga", "Sb", "Ga", "As", "In", "Sb", "Ga", "Sb", "Ga", "As", "Ga", "As", "Ga", "Sb", "Ga", "As"], "positions_A": [[0.0, 0.0, 1.022], [0.0, 1.471, 3.066], [2.081, 2.942, 3.066], [2.081, 4.414, 1.022], [0.0, 0.0, 5.11], [0.0, 1.471, 7.154], [2.081, 2.942, 7.154], [2.081, 4.414, 5.11], [0.0, 5.885, 1.022], [0.0, 7.356, 3.066], [2.081, 8.828, 3.066], [2.081, 10.299, 1.022], [0.0, 5.885, 5.11], [0.0, 7.356, 7.154], [2.081, 8.828, 7.154], [2.081, 10.299, 5.11], [4.161, 0.0, 1.022], [4.161, 1.471, 3.066], [6.242, 2.942, 3.066], [6.242, 4.414, 1.022], [4.161, 0.0, 5.11], [4.161, 1.471, 7.154], [6.242, 2.942, 7.154], [6.242, 4.414, 5.11], [4.161, 5.885, 1.022], [4.161, 7.356, 3.066], [6.242, 8.828, 3.066], [6.242, 10.299, 1.022], [4.161, 5.885, 5.11], [4.161, 7.356, 7.154], [6.242, 8.828, 7.154], [6.242, 10.299, 5.11]]}, "structure_after_relaxing": {"cell_A": [[8.323, 0.0, 0.0], [0.0, 11.77, 0.0], [0.0, 0.0, 8.181]], "symbols": ["Ga", "As", "In", "As", "Ga", "P", "Ga", "As", "Ga", "As", "In", "As", "Ga", "As", "Ga", "P", "Ga", "Sb", "Ga", "As", "In", "Sb", "Ga", "Sb", "Ga", "As", "Ga", "As", "Ga", "Sb", "Ga", "As"], "positions_A": [[-0.007, 0.036, 0.965], [-0.058, 1.357, 3.064], [1.961, 3.011, 3.06], [2.026, 4.536, 0.943], [0.003, 0.011, 5.178], [0.013, 1.47, 7.173], [1.925, 3.008, 7.178], [2.015, 4.525, 5.198], [-0.012, 5.925, 0.999], [-0.065, 7.296, 3.047], [2.042, 8.842, 3.08], [2.028, 10.375, 0.941], [0.043, 6.004, 5.147], [0.01, 7.401, 7.188], [1.946, 8.925, 7.147], [1.911, 10.296, 5.203], [4.177, -0.176, 0.97], [4.228, 1.434, 2.983], [6.374, 2.912, 2.971], [6.319, 4.423, 1.015], [4.138, -0.221, 5.16], [4.15, 1.564, 7.237], [6.407, 2.9, 7.254], [6.293, 4.405, 5.119], [4.192, 5.818, 1.056], [4.23, 7.31, 3.056], [6.291, 8.776, 3.051], [6.298, 10.271, 1.01], [4.1, 5.869, 5.065], [4.144, 7.437, 7.158], [6.363, 8.849, 7.17], [6.388, 10.193, 5.115]]}}, "second_layer": {"material": "MgSe", "cell": "four atoms", "unstrained_a_by_Vegards_law_A": 5.934, "mean_strain_in_plane_percent": -0.83, "strain_along_growth_axis_percent": 0.78, "mean_tensile_stress_in_plane_GPa": -0.6, "mean_bond_lengths_A": {"Mg–Se": 2.562}, "band_gap_eV": {"HSE06": 3.644, "HSE06 with spin–orbit coupling": 3.533}, "HSE06_valleys_above_conduction_edge_eV": {"Γ": [-0.0], "X": [0.62, 0.62, 0.6], "Δ": [0.81, 0.81, 0.79], "L": [1.65, 1.65, 1.58, 1.58]}, "r2SCAN_splitting_of_top_two_valence_bands_eV": 0.054, "structure_before_relaxing": {"cell_A": [[4.161, 0.0, 0.0], [0.0, 5.885, 0.0], [0.0, 0.0, 4.217]], "symbols": ["Mg", "Se", "Mg", "Se"], "positions_A": [[0.0, 0.0, 1.054], [0.0, 1.471, 3.163], [2.081, 2.942, 3.163], [2.081, 4.414, 1.054]]}, "structure_after_relaxing": {"cell_A": [[4.161, 0.0, 0.0], [0.0, 5.885, 0.0], [0.0, 0.0, 4.229]], "symbols": ["Mg", "Se", "Mg", "Se"], "positions_A": [[-0.0, 0.008, 1.057], [0.0, 1.463, 3.172], [2.081, 2.95, 3.172], [2.081, 4.406, 1.057]]}}, "superlattice_before_relaxing": {"cell_A": [[8.323, 0.0, 0.0], [0.0, 11.77, 0.0], [0.0, 0.0, 33.278]], "symbols": ["Ga", "As", "In", "As", "Ga", "P", "Ga", "As", "Ga", "As", "In", "As", "Ga", "As", "Ga", "P", "Ga", "Sb", "Ga", "As", "In", "Sb", "Ga", "Sb", "Ga", "As", "Ga", "As", "Ga", "Sb", "Ga", "As", "Ga", "As", "In", "As", "Ga", "P", "Ga", "As", "Ga", "As", "In", "As", "Ga", "As", "Ga", "P", "Ga", "Sb", "Ga", "As", "In", "Sb", "Ga", "Sb", "Ga", "As", "Ga", "As", "Ga", "Sb", "Ga", "As", "Mg", "Se", "Mg", "Se", "Mg", "Se", "Mg", "Se", "Mg", "Se", "Mg", "Se", "Mg", "Se", "Mg", "Se", "Mg", "Se", "Mg", "Se", "Mg", "Se", "Mg", "Se", "Mg", "Se", "Mg", "Se", "Mg", "Se", "Mg", "Se", "Mg", "Se", "Mg", "Se", "Mg", "Se", "Mg", "Se", "Mg", "Se", "Mg", "Se", "Mg", "Se", "Mg", "Se", "Mg", "Se", "Mg", "Se", "Mg", "Se", "Mg", "Se", "Mg", "Se", "Mg", "Se", "Mg", "Se", "Mg", "Se"], "positions_A": [[8.316, 0.036, 0.965], [8.264, 1.357, 3.064], [1.961, 3.011, 3.06], [2.026, 4.536, 0.943], [0.003, 0.011, 5.178], [0.013, 1.47, 7.173], [1.925, 3.008, 7.178], [2.015, 4.525, 5.198], [8.311, 5.925, 0.999], [8.258, 7.296, 3.047], [2.042, 8.842, 3.08], [2.028, 10.375, 0.941], [0.043, 6.004, 5.147], [0.01, 7.401, 7.188], [1.946, 8.925, 7.147], [1.911, 10.296, 5.203], [4.177, 11.594, 0.97], [4.228, 1.434, 2.983], [6.374, 2.912, 2.971], [6.319, 4.423, 1.015], [4.138, 11.549, 5.16], [4.15, 1.564, 7.237], [6.407, 2.9, 7.254], [6.293, 4.405, 5.119], [4.192, 5.818, 1.056], [4.23, 7.31, 3.056], [6.291, 8.776, 3.051], [6.298, 10.271, 1.01], [4.1, 5.869, 5.065], [4.144, 7.437, 7.158], [6.363, 8.849, 7.17], [6.388, 10.193, 5.115], [8.316, 0.036, 9.147], [8.264, 1.357, 11.246], [1.961, 3.011, 11.242], [2.026, 4.536, 9.124], [0.003, 0.011, 13.36], [0.013, 1.47, 15.355], [1.925, 3.008, 15.359], [2.015, 4.525, 13.379], [8.311, 5.925, 9.18], [8.258, 7.296, 11.228], [2.042, 8.842, 11.262], [2.028, 10.375, 9.123], [0.043, 6.004, 13.328], [0.01, 7.401, 15.37], [1.946, 8.925, 15.329], [1.911, 10.296, 13.385], [4.177, 11.594, 9.152], [4.228, 1.434, 11.165], [6.374, 2.912, 11.152], [6.319, 4.423, 9.197], [4.138, 11.549, 13.341], [4.15, 1.564, 15.419], [6.407, 2.9, 15.435], [6.293, 4.405, 13.3], [4.192, 5.818, 9.238], [4.23, 7.31, 11.237], [6.291, 8.776, 11.232], [6.298, 10.271, 9.192], [4.1, 5.869, 13.247], [4.144, 7.437, 15.34], [6.363, 8.849, 15.352], [6.388, 10.193, 13.297], [0.0, 0.008, 17.42], [0.0, 1.463, 19.534], [2.081, 2.95, 19.534], [2.081, 4.406, 17.42], [0.0, 0.008, 21.649], [0.0, 1.463, 23.763], [2.081, 2.95, 23.763], [2.081, 4.406, 21.649], [0.0, 0.008, 25.878], [0.0, 1.463, 27.992], [2.081, 2.95, 27.992], [2.081, 4.406, 25.878], [0.0, 0.008, 30.106], [0.0, 1.463, 32.221], [2.081, 2.95, 32.221], [2.081, 4.406, 30.106], [0.0, 5.893, 17.42], [0.0, 7.348, 19.534], [2.081, 8.835, 19.534], [2.081, 10.291, 17.42], [0.0, 5.893, 21.649], [0.0, 7.348, 23.763], [2.081, 8.835, 23.763], [2.081, 10.291, 21.649], [0.0, 5.893, 25.878], [0.0, 7.348, 27.992], [2.081, 8.835, 27.992], [2.081, 10.291, 25.878], [0.0, 5.893, 30.106], [0.0, 7.348, 32.221], [2.081, 8.835, 32.221], [2.081, 10.291, 30.106], [4.161, 0.008, 17.42], [4.161, 1.463, 19.534], [6.242, 2.95, 19.534], [6.242, 4.406, 17.42], [4.161, 0.008, 21.649], [4.161, 1.463, 23.763], [6.242, 2.95, 23.763], [6.242, 4.406, 21.649], [4.161, 0.008, 25.878], [4.161, 1.463, 27.992], [6.242, 2.95, 27.992], [6.242, 4.406, 25.878], [4.161, 0.008, 30.106], [4.161, 1.463, 32.221], [6.242, 2.95, 32.221], [6.242, 4.406, 30.106], [4.161, 5.893, 17.42], [4.161, 7.348, 19.534], [6.242, 8.835, 19.534], [6.242, 10.291, 17.42], [4.161, 5.893, 21.649], [4.161, 7.348, 23.763], [6.242, 8.835, 23.763], [6.242, 10.291, 21.649], [4.161, 5.893, 25.878], [4.161, 7.348, 27.992], [6.242, 8.835, 27.992], [6.242, 10.291, 25.878], [4.161, 5.893, 30.106], [4.161, 7.348, 32.221], [6.242, 8.835, 32.221], [6.242, 10.291, 30.106]]}, "superlattice_after_relaxing": {"cell_A": [[8.323, 0.0, 0.0], [0.0, 11.77, 0.0], [0.0, 0.0, 33.278]], "symbols": ["Ga", "As", "In", "As", "Ga", "P", "Ga", "As", "Ga", "As", "In", "As", "Ga", "As", "Ga", "P", "Ga", "Sb", "Ga", "As", "In", "Sb", "Ga", "Sb", "Ga", "As", "Ga", "As", "Ga", "Sb", "Ga", "As", "Ga", "As", "In", "As", "Ga", "P", "Ga", "As", "Ga", "As", "In", "As", "Ga", "As", "Ga", "P", "Ga", "Sb", "Ga", "As", "In", "Sb", "Ga", "Sb", "Ga", "As", "Ga", "As", "Ga", "Sb", "Ga", "As", "Mg", "Se", "Mg", "Se", "Mg", "Se", "Mg", "Se", "Mg", "Se", "Mg", "Se", "Mg", "Se", "Mg", "Se", "Mg", "Se", "Mg", "Se", "Mg", "Se", "Mg", "Se", "Mg", "Se", "Mg", "Se", "Mg", "Se", "Mg", "Se", "Mg", "Se", "Mg", "Se", "Mg", "Se", "Mg", "Se", "Mg", "Se", "Mg", "Se", "Mg", "Se", "Mg", "Se", "Mg", "Se", "Mg", "Se", "Mg", "Se", "Mg", "Se", "Mg", "Se", "Mg", "Se", "Mg", "Se", "Mg", "Se"], "positions_A": [[8.308, -0.034, 1.121], [8.268, 1.493, 3.063], [1.961, 3.169, 3.033], [2.079, 4.652, 0.898], [0.006, 0.151, 5.178], [0.014, 1.607, 7.164], [1.929, 3.136, 7.175], [2.012, 4.649, 5.192], [8.309, 5.927, 1.079], [8.264, 7.442, 3.024], [2.057, 8.995, 3.077], [2.066, 10.426, 0.892], [0.047, 6.14, 5.123], [0.011, 7.537, 7.167], [1.955, 9.058, 7.14], [1.914, 10.437, 5.2], [4.184, 11.682, 0.926], [4.223, 1.593, 2.879], [6.372, 3.058, 2.936], [6.275, 4.53, 0.967], [4.138, 11.697, 5.077], [4.154, 1.684, 7.198], [6.408, 3.032, 7.245], [6.301, 4.528, 5.103], [4.201, 5.919, 1.133], [4.234, 7.467, 3.059], [6.283, 8.917, 3.069], [6.264, 10.317, 1.018], [4.101, 5.983, 5.04], [4.149, 7.562, 7.13], [6.362, 8.988, 7.167], [6.39, 10.335, 5.12], [8.317, 0.169, 9.125], [8.262, 1.495, 11.208], [1.969, 3.139, 11.246], [2.028, 4.662, 9.123], [0.004, 0.148, 13.306], [0.033, 1.579, 15.26], [1.948, 3.029, 15.225], [2.022, 4.678, 13.376], [8.312, 6.056, 9.159], [8.26, 7.429, 11.206], [2.051, 8.975, 11.26], [2.031, 10.507, 9.119], [0.041, 6.15, 13.311], [0.025, 7.485, 15.367], [1.956, 8.966, 15.221], [1.919, 10.447, 13.378], [4.177, 11.736, 9.144], [4.232, 1.555, 11.189], [6.369, 3.049, 11.153], [6.316, 4.554, 9.189], [4.145, 11.705, 13.413], [4.13, 1.612, 15.584], [6.382, 2.905, 15.321], [6.282, 4.555, 13.301], [4.19, 5.95, 9.214], [4.233, 7.442, 11.21], [6.29, 8.909, 11.215], [6.297, 10.408, 9.184], [4.1, 6.033, 13.234], [4.13, 7.509, 15.375], [6.355, 8.874, 15.23], [6.384, 10.336, 13.275], [0.011, 0.063, 17.317], [-0.007, 1.327, 19.553], [2.062, 2.81, 19.552], [2.005, 4.288, 17.429], [-0.003, -0.13, 21.661], [-0.002, 1.331, 23.773], [2.073, 2.83, 23.765], [2.08, 4.287, 21.652], [-0.003, -0.113, 25.897], [-0.0, 1.331, 28.021], [2.076, 2.824, 27.973], [2.076, 4.286, 25.873], [0.005, -0.109, 30.152], [-0.008, 1.369, 32.297], [2.09, 2.892, 32.251], [2.082, 4.269, 30.081], [0.002, 5.884, 17.419], [-0.01, 7.227, 19.59], [2.063, 8.697, 19.529], [2.005, 10.205, 17.427], [-0.004, 5.765, 21.686], [-0.003, 7.222, 23.788], [2.074, 8.708, 23.764], [2.079, 10.153, 21.647], [-0.003, 5.771, 25.897], [-0.001, 7.216, 28.012], [2.075, 8.704, 27.972], [2.074, 10.164, 25.87], [0.003, 5.751, 30.118], [-0.01, 7.254, 32.219], [2.08, 8.747, 32.209], [2.076, 10.162, 30.067], [4.146, -0.177, 17.645], [4.161, 1.351, 19.69], [6.253, 2.819, 19.568], [6.308, 4.29, 17.445], [4.158, -0.134, 21.749], [4.157, 1.349, 23.819], [6.243, 2.826, 23.773], [6.236, 4.288, 21.668], [4.159, -0.129, 25.897], [4.159, 1.346, 27.979], [6.245, 2.821, 27.975], [6.242, 4.284, 25.877], [4.159, -0.134, 30.057], [4.174, 1.351, 32.146], [6.238, 2.895, 32.225], [6.242, 4.281, 30.072], [4.151, 5.718, 17.498], [4.164, 7.228, 19.58], [6.253, 8.72, 19.508], [6.307, 10.22, 17.385], [4.159, 5.78, 21.693], [4.158, 7.229, 23.8], [6.243, 8.709, 23.764], [6.237, 10.153, 21.644], [4.159, 5.769, 25.907], [4.16, 7.222, 28.021], [6.246, 8.706, 27.985], [6.244, 10.161, 25.876], [4.16, 5.76, 30.134], [4.182, 7.245, 32.257], [6.251, 8.769, 32.224], [6.249, 10.175, 30.081]]}, "run_times": ["r²SCAN+rVV10 relaxation of a strained layer in VASP, 2 runs (4 to 32 atoms): 126 to 3,560 s each on 16 vCPUs (AMD EPYC, Intel Xeon).", "r²SCAN and HSE06 levels of a strained layer in VASP, 2 runs (4 to 32 atoms): 70 to 3,005 s each on 16 vCPUs (Intel Xeon).", "r²SCAN levels of a strained layer, without and with spin–orbit coupling, in VASP, 2 runs (4 to 32 atoms): 43 to 1,533 s each on 16 vCPUs (AMD EPYC, Intel Xeon).", "r²SCAN relaxation of the superlattice in VASP (128 atoms): 1,721 s on 60 vCPUs (Intel Xeon)."]}